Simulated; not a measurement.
{"material": "amorphous In₆₅Mg₁₄Ge₁₃Zn₈ oxide", "family": "amorphous oxide semiconductors", "design": {"base": "In", "second": "Ge", "second_percent": 13, "third": "Mg", "third_percent": 14, "fourth": "Zn", "fourth_percent": 8}, "nominal_atomic_percent": {"Ge": 5.3, "In": 26.48, "Mg": 5.7, "O": 59.27, "Zn": 3.26}, "method": "The learned potential PET-MAD-S 1.6 cooled 6 melts of about 98 atoms (starting temperature 3000 to 3300 K) at 66 to 220 K/ps, with its pressure corrected to DFT's, to 45% of their starting temperature, and then to 300 K in a few ps. r²SCAN+rVV10 then relaxed each glass's atoms and volume at 0 K. Springs kept the hot anions from pairing. So fast a quench leaves more disorder than a real glass has, and the composition may really crystallise or unmix. VASP then calculated the cells in r²SCAN+rVV10 at one k-point, without spin. A cell counts as relaxed if no force is over 0.15 eV/Å. A learned potential proposes how the ions follow a strain or a field, and directions in which it slides are pinned. That can leave one cell's modulus a fifth too high. The moduli are Voigt's averages, an upper bound. Neighbours are counted within 1.32 times the cation's usual distance to its three nearest anions, and their means are over the cations. The mean bond length averages each kind of bond's median. The formation energy is from the elements' crystals and molecules, whose runs had their own cutoff and k-meshes, with no correction. The electrons' responses are plain r²SCAN's. ε∞ is from our DFT code, by perturbation theory on a 3×3×3 mesh, with the cells as VASP had relaxed them. The ions' part of κ is VASP's, with Born charges from a finite field at one k-point. The spectrum is VASP's, of independent electrons on a 3×3×3 mesh, with the empty bands raised by HSE06's shift. Tauc's line is fitted where α is 30,000 to 200,000 per cm, and no gap is given where it ends well below the cells' lowest transitions. The index is at 633 nm, from our DFT code's ε∞, with that spectrum's dispersion.", "check_against_measurements": {"summary": "Against measurements on dense films and bulk glasses of oxides and oxynitrides, this method's mean error, and its root-mean-square error in a change, were: density 1% low and 5% (45 cases); Young's modulus 18% low and 21% (29 cases); index 1% high and 3% (34 cases); dielectric constant κ 3% low and 37% (76 cases); Tauc gap 13% low and 23% (31 cases, and 1 with no value). Over amorphous materials of all sorts, they were 1% high and 2% for 50 bond lengths, and 1% high and 13% for 53 coordination numbers. No formation energy or thermal conductivity was compared. Those cases had ε∞ from VASP's finite field at one k-point, so the index and κ with our DFT code's ε∞ haven't been compared with measurements.", "properties": {"density": {"bar": "met", "least_change_taken_as_resolved": "12%"}, "Young's modulus": {"bar": "missed, with an error in a change of 21% (23% among films), against a bar of 11% and 64% for predicting no change", "least_change_taken_as_resolved": "26%"}, "refractive index": {"bar": "missed, with an error in a change of 4.1% among films, against a bar of 3.5% and 19% for predicting no change", "least_change_taken_as_resolved": "7%"}, "dielectric constant κ": {"bar": "missed, with an error in a change of 37% (45% among films), against a bar of 15% and 90% for predicting no change", "least_change_taken_as_resolved": "57%"}, "mean bond length": {"bar": "missed, with an error in a change of 2.7% among films, against a bar of 2% and 22% for predicting no change", "least_change_taken_as_resolved": "4%"}, "mean coordination number": {"bar": "missed, with an error in a change of 13% (15% among films), against a bar of 10% and 69% for predicting no change", "least_change_taken_as_resolved": "17%"}}}, "density_g_per_cm3": {"mean": 6.076, "standard_error": 0.067, "cells": 6}, "youngs_modulus_gpa": {"mean": 101.257, "standard_error": 4.668, "cells": 6}, "refractive_index": {"mean": 2.087, "standard_error": 0.009, "cells": 4}, "static_dielectric_constant": {"mean": 14.627, "standard_error": 0.59, "cells": 4}, "mean_coordination": {"mean": 5.258, "standard_error": 0.042, "cells": 6}, "mean_bond_length_angstrom": {"mean": 2.089, "standard_error": 0.003, "cells": 6}, "formation_energy_ev_per_atom": {"mean": -1.896, "standard_error": 0.006, "cells": 6}, "reuss_lower_bound_on_youngs_modulus_gpa": 83.877, "neighbours": {"Ge": {"O": {"number": 4.355, "median_distance_angstrom": 1.777}}, "In": {"O": {"number": 5.558, "median_distance_angstrom": 2.154}}, "Mg": {"O": {"number": 5.176, "median_distance_angstrom": 2.047}}, "O": {"Ge": {"number": 0.387, "median_distance_angstrom": 1.777}, "In": {"number": 2.484, "median_distance_angstrom": 2.154}, "Mg": {"number": 0.504, "median_distance_angstrom": 2.047}, "Zn": {"number": 0.241, "median_distance_angstrom": 2.011}}, "Zn": {"O": {"number": 4.421, "median_distance_angstrom": 2.011}}}, "notes_on_the_results": {"remarks": ["2 of the 6 melts showed Bragg peaks at first, and ended amorphous only when cooled again, faster.", "HSE06's highest filled and lowest empty levels at Γ, which may be a defect's, lie 2.50, 2.47, 2.14, 2.36 eV apart in the cells. It puts the six levels on each side of the gap 1.12 eV further apart, on average, than r²SCAN does.", "No Tauc gap is given, since the fitted line ends below the cells' lowest transitions.", "The cells' own indices are 2.084, 2.107, 2.063, 2.095, and those cells' mean density is 6.135 g/cm³."]}, "run_times": ["r²SCAN response to a field in our DFT code, 4 runs (98 to 99 atoms): 25 to 34 s each on one H100."]}